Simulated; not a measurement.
{"formula": "SrGaGe", "space_group": "P3m1", "property": "orbital make-up of the electronic states", "method": {"name": "r²SCAN, with Löwdin's projections of the states", "program": "our DFT code", "known_error": "In our tests on 61 crystals, our DFT code and VASP agreed within 0.05 eV on a centre and 1 point on a share nine times in ten, but another choice of orbitals often changes a share by 10 to 60% of itself, and typically moves a centre by 0.1 eV, or by 0.3 for an early metal's d and 0.7 for a metal's p."}, "notes": ["Our DFT code projects the states on free atoms' orbitals, made orthogonal by Löwdin's method, and our own script averages over energy, so counts and shares are approximate.", "A shell's centre is the mean energy of the middle 80% of its filled states, over all its element's atoms, and its marks are the means around their 10% and 90% points. Its count includes its share of the bonds, so a formally empty shell has one too.", "Energies are from the Fermi level, and states are counted down to −17 eV. A shell may have gaps between its marks, so its centre is a mean and needn't be a level. Weight in a distant band can pull a mark far out, and the centre too.", "Densities of states are of both spins, and are converged to about 5%, except beside narrow peaks and in dips. Those at the Fermi level are averaged over about 0.1 eV, so beside a steep edge they take in its tail.", "The rest of the states lies in shells that aren't named, such as most elements' outer s, or in no orbital, as between the atoms. Most metals' empty p shells aren't projected on, so their neighbours' counts and shares take in part of that weight.", "The empty d shell of Sr is projected on for the shares, and not for the counts.", "The d shell of Sr is wide enough to take in part of the neighbours' states, so its weight at the Fermi level can be too high."], "caution": "The crystal's structure or ground state is in some doubt; see the notes after the results.", "values": {"filled_shells": {"Ga 4s": {"electrons_per_atom": 1.2, "centre_eV": -7.09, "lower_mark_eV": -10.4, "upper_mark_eV": -3.3}, "Ga 4p": {"electrons_per_atom": 2.5, "centre_eV": -3.14, "lower_mark_eV": -9.0, "upper_mark_eV": -0.6}, "Ge 4s": {"electrons_per_atom": 1.3, "centre_eV": -9.09, "lower_mark_eV": -10.6, "upper_mark_eV": -4.7}, "Ge 4p": {"electrons_per_atom": 3.3, "centre_eV": -3.01, "lower_mark_eV": -6.7, "upper_mark_eV": -1.2}}, "states_at_the_fermi_level_per_eV_per_atom": 0.38, "mean_states_per_eV_per_atom_in_ranges_from_the_fermi_level": {"−1.5 to 0 eV": 0.27, "−0.3 to 0 eV": 0.33, "0 to 0.3 eV": 0.41, "0 to 1.5 eV": 0.38}, "shares_at_the_fermi_level_percent": {"Sr 4d": 46, "Ga 4p": 22, "Ge 4p": 21, "Ga 4s": 4, "Ge 4s": 2, "the rest": 5}, "states_at_the_fermi_level_per_eV_per_atom_of_its_element": {"Sr 4d": 0.52, "Ga 4s": 0.041, "Ga 4p": 0.25, "Ge 4s": 0.021, "Ge 4p": 0.24}}, "structure": {"cell": {"a": 4.242, "c": 4.803}, "sites": [["Sr", "1a", 0, 0, 0], ["Ga", "1b", "1/3", "2/3", 0.448], ["Ge", "1c", "2/3", "1/3", 0.5478]], "relaxed_in": "r²SCAN", "starting_structure": "a guess, made by putting other elements into a known structure and scaling its cell"}, "ground_state": {"method": "r²SCAN", "program": "our DFT code", "energy_above_hull_meV_per_atom": 13, "magnetic_order": "none"}, "notes_on_the_results": {"notes": ["Within 1.5 eV of the Fermi level the density of states, per eV and atom and averaged over about 0.1 eV, is highest (0.48) at +1.45 eV. Within 1.5 eV of the Fermi level it is lowest (0.24) at −1.35 eV.", "The remaining notes are on the crystal's structure and ground state.", "The crystal lies 13 meV per atom above another structure of this formula, one from the Materials Project in space group P6_3/mmc."]}, "run_times": {"this_property": ["Our DFT code, r²SCAN single point with density of states, 2 runs (3 atoms, 800 k-points, 4,536-point k-mesh for the density of states): 38 to 39 s each on 4 vCPUs (AMD EPYC).", "Of these, the runs added for the analysis of the shells (methods run: r²SCAN) used 2.6 vCPU-minutes.", "Of these, the runs added for the analysis of the Fermi level (methods run: r²SCAN) used 2.5 vCPU-minutes.", "A calculation may also rest on runs that weren't added for it."]}}